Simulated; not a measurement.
{"formula": "TiPdCu2Zn", "space_group": "P2_1/m", "property": "relaxed structure and formation energy", "method": {"name": "r²SCAN", "program": "dft", "known_error": "On alloys and other crystals with few anions or none in our tests, it missed measured formation enthalpies by 0.05 eV per atom and volumes by 1.5% on average. Its competing phases and elements may have used any of our builds. Put on one zero, their energies agreed within 0.13 meV per atom in nine of ten, but about one magnetic run in fifty ended in another state."}, "notes": ["A learned potential took the relaxation's first steps, and DFT finished it. No distortion of lower symmetry was looked for, except any that an order of spins or orbitals brings, so the crystal may be unstable against one.", "The hull is built from a list of measured and predicted phases of these elements, in the same method. Most of those were relaxed by a learned potential and then loosely by DFT, which in a few left the potential's cell as it was.", "In our tests the cohesive energies of 22 transition metals missed by 0.4 eV per atom on average, and a compound carries its elements' errors in proportion.", "The states at the Fermi level are averaged over about 0.1 eV.", "A label such as Cu1 counts that element's sites, in the structure's order.", "Our list of phases has no other structure of this formula, so none was compared."], "caution": "Some of these results are doubtful; see the notes after them.", "structure": {"cell": {"a": 5.786, "b": 3.84, "c": 6.068, "beta": 92.71}, "sites": [["Ti", "2e", 0.2375, 0.25, 0.2663], ["Pd", "2e", 0.0523, 0.25, 0.8426], ["Cu", "2e", 0.4571, 0.25, 0.6511], ["Cu", "2e", 0.8344, 0.25, 0.4464], ["Zn", "2e", 0.6494, 0.25, 0.0523]], "relaxed_in": "r²SCAN", "before_relaxation": {"source": "a calculated one from the Alexandria database", "space_group": "P2_1/m", "cell": {"a": 5.865, "b": 3.883, "c": 6.126, "beta": 92.48}, "sites": [["Ti", "2e", 0.2374, 0.25, 0.2651], ["Pd", "2e", 0.0506, 0.25, 0.8427], ["Cu", "2e", 0.4571, 0.25, 0.6501], ["Cu", "2e", 0.8356, 0.25, 0.4471], ["Zn", "2e", 0.65, 0.25, 0.0521]]}}, "values": {"formation_energy_eV_per_atom": -0.267, "energy_above_hull_meV_per_atom": 65, "cohesive_energy_eV_per_atom": 3.88, "band_gap_eV": 0.0, "states_at_fermi_level_per_eV_per_atom": 0.51, "unenhanced_sommerfeld_coefficient_mJ_per_K2_per_mol_of_atoms": 1.21, "density_g_per_cm3": 8.55, "volume_Å3_per_atom": 13.47, "magnetic_order": "ferromagnetic", "kind_of_order_is_decided_in_this_method": false, "net_moment_μB_per_formula_unit": 0.26, "dimensions_of_bonding": 3, "is_polar": false, "nearest_neighbours_Å": {"Cu–Cu": 2.56, "Cu–Zn": 2.57, "Ti–Cu": 2.6, "Ti–Pd": 2.61}, "neighbours": {"Ti": "6 Cu (1 at 2.60, 1 at 2.62 and 4 at 2.64 Å), 3 Pd (2 at 2.61 and 1 at 2.74 Å) and 3 Zn (1 at 2.77 and 2 at 2.82 Å) [cuboctahedron]", "Pd": "3 Ti (2 at 2.61 and 1 at 2.74 Å), 3 Zn (2 at 2.64 and 1 at 2.71 Å), 4 Cu (2 at 2.66 and 2 at 2.70 Å) and 2 Pd at 2.79 Å [cuboctahedron]", "Cu1": "5 Cu (1 at 2.56, 2 at 2.61 and 2 at 2.72 Å), 3 Ti (1 at 2.60 and 2 at 2.64 Å), 3 Zn (1 at 2.63 and 2 at 2.72 Å) and 1 Pd at 2.66 Å [cuboctahedron]", "Cu2": "5 Cu (1 at 2.56, 2 at 2.61 and 2 at 2.77 Å), 1 Zn at 2.57 Å, 3 Ti (1 at 2.62 and 2 at 2.64 Å) and 3 Pd (1 at 2.66 and 2 at 2.70 Å) [cuboctahedron]", "Zn": "4 Cu (1 at 2.57, 1 at 2.63 and 2 at 2.72 Å), 3 Pd (2 at 2.64 and 1 at 2.71 Å), 2 Zn at 2.64 Å and 3 Ti (1 at 2.77 and 2 at 2.82 Å) [cuboctahedron]"}, "shortest_distances_of_other_pairs_Å": {"Ti–Ti": 3.84}, "lowest_mixture_of_other_formulas": [{"formula": "TiPdCu", "space_group": "Pnma", "share_of_atoms": 0.36, "formation_energy_eV_per_atom": -0.456, "structure_is_by_analogy": true}, {"formula": "TiCu2Zn", "space_group": "Fm-3m", "share_of_atoms": 0.32, "formation_energy_eV_per_atom": -0.19, "structure_is_from": "the Materials Project"}, {"formula": "Cu3Zn", "space_group": "Pm-3m", "share_of_atoms": 0.16, "formation_energy_eV_per_atom": -0.076, "structure_is_by_analogy": true}, {"formula": "PdZn", "space_group": "P4/mmm", "share_of_atoms": 0.16, "formation_energy_eV_per_atom": -0.596, "structure_is_from": "the Materials Project"}], "energy_above_that_mixture_meV_per_atom": 65}, "notes_on_the_results": {"notes": ["The formation energy is relative to ω-Ti (lower in r²SCAN than its usual form), fcc Pd (ferromagnetic in r²SCAN, unlike the real metal; the moments lower that metal by about 10 meV per Pd atom), fcc Cu and hcp Zn.", "The magnetic order is undecided, since the lowest states are too close to rank with confidence. DFT often gives a metal weak moments that the real one lacks, so this one's may not be real."]}, "run_times": {"relaxation_and_ground_state": ["The learned potential PET-MAD, first guess at the structure, which DFT may not use (10 atoms): 10 s on 4 vCPUs (AMD EPYC).", "r²SCAN single point, 2 runs (10 atoms): 11 s (240 k-points, light settings) and 15 s (72 k-points, spin-polarised) on 4 vCPUs (AMD EPYC).", "r²SCAN single point, 18 runs: from 8 s (10 atoms, 240 k-points, spin-polarised, light settings) to 71 s (20 atoms, 120 k-points, spin-polarised, light settings) on 16 vCPUs (AMD EPYC), summing to 9.3 min.", "r²SCAN relaxation, 2 runs (10 atoms, 6 steps): 21 s (280 k-points, spin-polarised) and 21 s (648 k-points) on 16 vCPUs (AMD EPYC).", "r²SCAN single point with band energies (10 atoms, 648 k-points, bands at 430 k-points, spin-polarised): 34 s on 16 vCPUs (AMD EPYC).", "Together these used 2.9 vCPU-hours."]}}